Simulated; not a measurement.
{"formula": "WCo", "space_group": "R-3m", "property": "Bader charges", "method": {"name": "r²SCAN, with Bader's analysis of the density", "program": "our DFT code", "known_error": "In our tests on over 100 crystals, our DFT code's and VASP's mean charges of an element differed by 0.01 e in the median, and by about 0.3 e at most, in perchlorates, where our DFT code's match a calculation with all the electrons."}, "notes": ["Sites are numbered by element in the order of the structure's list, and are given only where an element's atoms differ by 0.05 e or more.", "A range is over the atoms of one site, which the magnetic order or its distortion makes unlike.", "A Bader charge is not an oxidation state: in a salt it's usually smaller, and in an alloy it also counts how the atoms share the space.", "Our own script averages the atoms' charges, and gives any maximum of the density on a bond between two like atoms of a non-metal or metalloid to those atoms.", "Electrons between the atoms, as in an electride, count as an atom's unless the density has a maximum there.", "The values leave out spin–orbit coupling.", "The remaining notes are on the crystal's structure and ground state.", "r²SCAN puts the magnetic metals Cr, Fe and Co too low in energy beside many of their compounds, so one that has been made can seem unstable, most of all where that element is among its competing phases.", "r²SCAN can give a metal moments that are too large, or that the real one lacks, and can choose the wrong order."], "caution": "The crystal's structure or ground state is in some doubt; see the notes after the results.", "values": {"mean_charges_e": {"W": 0.36, "Co": -0.36}, "charges_of_unlike_sites_e": {"W1": 0.22, "W2": 0.36, "W3": 0.44, "W4": 0.29, "W5": 0.42, "W6": 0.38, "W7": 0.36, "Co1": -0.14, "Co2": -0.43, "Co3": {"from": -0.39, "to": -0.31}}, "mean_basin_volumes_Å3": {"W": 14.9, "Co": 10.9}}, "structure": {"cell": {"a": 4.764, "c": 51.144}, "sites": [["W", "3a", 0, 0, 0], ["W", "6c", 0, 0, 0.0836], ["W", "6c", 0, 0, 0.1737], ["W", "6c", 0, 0, 0.2252], ["W", "6c", 0, 0, 0.2745], ["W", "6c", 0, 0, 0.3267], ["W", "6c", 0, 0, 0.4182], ["Co", "3b", 0, 0, 0.5], ["Co", "18h", 0.1635, 0.8365, 0.6271], ["Co", "18h", 0.1654, 0.8346, 0.1287]], "relaxed_in": "r²SCAN", "starting_structure": "a guess, made by putting other elements into another crystal's structure, and relaxing or resizing it with learned potentials"}, "ground_state": {"method": "r²SCAN", "program": "our DFT code", "energy_above_hull_meV_per_atom": 94, "magnetic_order": "ferrimagnetic"}, "notes_on_the_results": {"notes": ["The remaining notes are on the crystal's structure and ground state.", "In its magnetic order, a distortion strains the crystal by up to 0.8% and shifts atoms by up to 0.04 Å, which is averaged out in the structure that is given."]}, "run_times": {"this_property": ["Our DFT code, r²SCAN single point with Bader charges, with its SCF unconverged (26 atoms, 288 k-points, spin-polarised): 17 min on 16 vCPUs (Intel Xeon).", "Our DFT code, r²SCAN single point with Bader charges (26 atoms, 288 k-points, spin-polarised): 24 min on 32 vCPUs (Intel Xeon).", "Together these used 17 vCPU-hours."]}}